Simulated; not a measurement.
{"material": "amorphous Si₅₄K₃₀Na₁₆ oxide", "nominal_atomic_percent": {"K": 12.99, "Na": 6.93, "O": 56.71, "Si": 23.38}, "how_its_cells_were_made": "The learned potential PET-MAD-S 1.6 cooled 6 melts of about 100 atoms (starting temperature 3300 to 4000 K) at 72 to 89 K/ps, with its pressure corrected to DFT's, to 45% of their starting temperature, and then to 300 K in a few ps. VASP, in r²SCAN+rVV10 without spin, then relaxed each glass's atoms and volume at 0 K. Springs kept the hot anions from pairing. So fast a quench leaves more disorder than a real glass has, and the composition may really crystallise or unmix.", "cell": "Number 4 of 6. One cell's values scatter about the glass's.", "atoms_in_the_cell": {"K": 13, "Na": 7, "O": 58, "Si": 24}, "structure": {"method": "A learned potential's quench, last relaxed in r²SCAN+rVV10 by our DFT code.", "cubic_cell_side_angstrom": 11.817, "positions_angstrom": {"K": [[9.49, 0.19, 7.48], [5.55, 4.59, 9.91], [4.48, 1.57, 4.64], [0.15, 3.9, 5.73], [2.54, 6.47, 4.49], [4.27, 0.74, 0.62], [3.18, 10.22, 7.27], [8.14, 8.84, 7.75], [11.25, 0.71, 11.7], [9.08, 5.59, 10.59], [0.19, 9.89, 5.28], [8.31, 8.37, 3.95], [6.03, 5.89, 6.86]], "Na": [[3.15, 3.97, 2.43], [7.19, 2.5, 6.58], [11.8, 6.0, 2.19], [1.74, 6.67, 8.06], [1.7, 9.03, 1.53], [7.76, 2.16, 9.86], [5.96, 11.12, 6.26]], "O": [[9.49, 6.06, 7.31], [2.99, 6.67, 10.71], [10.55, 3.97, 8.38], [7.95, 10.37, 5.71], [1.31, 0.22, 6.18], [2.54, 8.64, 9.11], [9.94, 1.66, 9.63], [4.84, 0.66, 9.79], [11.07, 3.31, 1.47], [11.26, 2.17, 3.81], [9.74, 6.03, 4.74], [7.18, 1.06, 1.37], [3.43, 9.09, 11.74], [7.53, 8.8, 10.78], [7.86, 4.04, 8.25], [6.11, 2.87, 11.64], [4.36, 10.62, 4.92], [5.24, 7.94, 1.52], [6.43, 3.22, 2.52], [2.1, 4.27, 8.99], [7.11, 1.01, 4.94], [9.27, 3.89, 3.27], [4.16, 10.18, 2.25], [1.51, 11.25, 0.98], [4.67, 4.51, 4.0], [2.69, 0.06, 3.35], [1.37, 1.86, 2.06], [6.49, 6.48, 11.59], [0.3, 3.0, 10.34], [10.04, 8.33, 6.01], [1.88, 6.73, 1.39], [4.23, 5.54, 0.9], [9.82, 5.63, 1.26], [0.05, 11.58, 3.16], [2.05, 4.49, 11.72], [5.05, 8.09, 10.07], [7.21, 11.41, 10.23], [5.65, 10.36, 8.31], [6.43, 5.82, 2.37], [9.23, 3.8, 6.0], [0.17, 6.44, 6.26], [2.58, 0.84, 8.43], [4.23, 2.9, 8.36], [2.26, 9.21, 3.81], [9.69, 0.71, 2.12], [8.42, 10.7, 0.6], [9.71, 0.21, 4.72], [8.51, 3.32, 0.81], [7.88, 10.96, 3.14], [3.51, 5.21, 7.01], [2.25, 2.78, 6.73], [0.14, 1.84, 7.94], [6.86, 0.96, 8.07], [7.13, 6.79, 9.07], [2.91, 2.31, 10.56], [1.06, 4.24, 3.25], [5.8, 10.25, 0.31], [7.25, 4.83, 4.61]], "Si": [[2.71, 5.96, 0.31], [7.02, 2.68, 1.09], [6.12, 4.57, 3.4], [8.27, 11.78, 1.82], [6.13, 11.7, 8.98], [3.69, 1.63, 9.28], [4.64, 9.35, 0.99], [1.82, 3.54, 10.43], [11.08, 2.59, 9.1], [10.44, 6.81, 6.12], [1.43, 0.21, 2.34], [0.32, 2.98, 2.66], [8.06, 11.58, 4.7], [7.24, 10.28, 11.37], [3.37, 10.36, 3.73], [10.61, 0.72, 3.5], [3.44, 8.22, 10.31], [9.64, 4.13, 1.68], [9.21, 4.47, 7.55], [5.6, 6.42, 1.13], [8.89, 4.65, 4.62], [1.53, 1.34, 7.23], [6.54, 7.56, 10.3], [3.05, 3.87, 7.67]]}}, "density": {"method": "The volume that VASP's r²SCAN+rVV10 gave after the learned potential's quench.", "known_error": "It was 4% from the measured density (root mean square) in 45 oxide glasses and dense films.", "g_per_cm3": 2.29}, "thermal_conductivity": {"method": "Calculated by the harmonic theory of Allen and Feldman, in r²SCAN+rVV10 without spin, by our plane-wave PAW DFT code. That relaxed the cell's atoms again at its volume, to 0.003 eV/Å, and found its force constants by perturbation theory, at 500 eV and Γ. They were interpolated to 4×4×4 wavevectors, with the long-ranged forces of the Born charges. A mode's diffusivity sums its couplings to the others by the heat flux, and we gave that sum's delta function a Gaussian's standard deviation of 1.2 meV, which is four spacings of the lower half of the modes. The modes have Bose–Einstein statistics, and the structure is frozen at every temperature. Anharmonicity, the long free paths of sound waves, any electrons' heat and a film's interfaces are left out.", "known_error": "It usually reads low, and it failed its check on films. For about 55 bulk oxide glasses at room temperature, it gave a median 0.8 of the measured value, and 0.65 to 1.1 for eight in ten. About a quarter of those were measured as diffusivities, which we multiplied by our own heat capacities. For 19 oxide and nitride films the median was 0.8 too, but that range was 0.5 to 1.6, and it predicted the changes between one laboratory's films no better than assuming none. In–Zn and In–Ga–Zn oxides read 0.45 to 0.75, and no oxide of Hf or Zr could be checked. Other temperatures are nearly unchecked, and the cold values can be much lower still, as Si₃N₄'s was at 100 K.", "at_300_k_w_per_m_k": 0.528, "along_x_y_and_z_at_300_k_w_per_m_k": [0.536, 0.543, 0.505], "by_temperature_w_per_m_k": {"100 K": 0.33, "150 K": 0.412, "200 K": 0.464, "250 K": 0.5, "300 K": 0.528, "400 K": 0.567, "500 K": 0.593, "600 K": 0.61}}, "dielectric_response": {"method": "Perturbation theory in r²SCAN+rVV10 by our DFT code, on a shifted 2×2×2 mesh, with the ions' part from the harmonic modes at Γ. One soft mode can dominate that part in a cell.", "known_error": "These weren't themselves checked against measurements. In 356 oxide cells both constants were a median 2% above those of a method in VASP, whose static constant erred by about 25% against measured oxides. That one was 1.6 to 1.8 times too high for five of nine films with much La or Zr, and only 0.4 to 0.6 of the four highest measured constants, those of Nb₂O₅, SrTa₂O₆, LaLuO₃ and a bismuth borate.", "electronic_dielectric_constant": 2.18, "static_dielectric_constant": 6.44, "mean_born_charges_e": {"K": 1.16, "Na": 1.02, "O": -1.59, "Si": 2.91}}, "run_times": ["r²SCAN+rVV10 relaxation, perturbation theory with a field and Allen–Feldman sums in our DFT code (102 atoms): 610 s on 16 vCPUs (AMD EPYC)."]}